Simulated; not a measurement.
{"formula": "BaCoF4", "space_group": "Cmc2_1", "property": "relaxed structure and ground state", "method": {"name": "PBE+D3", "program": "dft", "in_general": "The crystal is relaxed with density functional theory in a plane-wave PAW code, using PBE+D3, with spin. That is PBE, a GGA functional, with the D3(BJ) correction for dispersion forces. DFT starts from a learned potential's guess (PET-MAD or PET-OMat) where that lies near the starting structure, and from the starting structure too where the guess goes far. A few collinear magnetic orders are tried wherever a moment survives, and the relaxation keeps the starting symmetry unless such an order lowers it. All this is at 0 K, for perfectly ordered crystals, without zero-point energy, spin–orbit coupling or a Hubbard U."}, "structure": {"cell": {"a": 4.216, "b": 14.695, "c": 5.871}, "sites": [["Ba", "4a", 0, 0.1467, 0], ["Co", "4a", 0, 0.4124, 0.0439], ["F", "4a", 0, 0.0786, 0.5528], ["F", "4a", 0, 0.2994, 0.2408], ["F", "4a", 0, 0.3348, 0.7652], ["F", "4a", 0, 0.4709, 0.3653]], "relaxed_in": "PBE+D3", "starting_structure": "a measured one from the Crystallography Open Database", "before_relaxation": {"space_group": "Cmc2_1", "cell": {"a": 4.217, "b": 14.657, "c": 5.866}, "sites": [["Ba", "4a", 0, 0.1476, 0], ["Co", "4a", 0, 0.4129, 0.0395], ["F", "4a", 0, 0.0796, 0.5461], ["F", "4a", 0, 0.3004, 0.2392], ["F", "4a", 0, 0.3332, 0.7642], ["F", "4a", 0, 0.4716, 0.3604]]}}, "values": {"volume_Å3_per_atom": 15.16, "density_g_per_cm3": 4.97, "formation_energy_eV_per_atom": -2.831, "band_gap_eV": 0.74, "least_direct_gap_eV": 0.74, "magnetic_order": "antiferromagnetic", "net_spin_moment_μB_per_formula_unit": 0.0, "largest_atomic_spin_moment_μB": 2.49}, "measured": ["Measured at an unlisted temperature: a = 4.217 Å, b = 14.657 Å and c = 5.866 Å (Kim et al., Journal of the American Chemical Society, 2010; COD 4103704). The relaxed volume is 0.3% larger. In the measured cell, the relaxed fractional coordinates put every atom within 0.03 Å of its measured place."], "notes_on_the_results": {"notes": ["Relaxed BaCoF₄: space group Cmc2_1, 12 atoms in the primitive cell, 15.16 Å³ per atom, 4.97 g/cm³", "Neighbours: Ba has 11 F at 2.63 to 3.40 Å [2 more F at 3.96 Å]. Co has 6 F at 1.99 to 2.11 Å [CoF₆ octahedron, angles 80 to 97°]. F1 has 2 Co at 2.11 Å (172° apart) and 3 Ba (1 at 2.81, 1 at 3.33 and 1 at 3.40 Å). F2 has 1 Co at 2.02 Å and 3 Ba (1 at 2.65 and 2 at 2.72 Å). F3 has 1 Co at 1.99 Å and 3 Ba (2 at 2.63 and 1 at 3.09 Å). F4 has 2 Co at 2.01 and 2.07 Å (146° apart) and 2 Ba at 2.84 Å. The shortest Ba–Co distance is 3.52 Å and Co–Co 3.90 Å.", "Formation energy: −2.831 eV per atom, from bcc Ba (space group Im-3m), ferromagnetic hcp Co (space group P6_3/mmc) and F₂ molecules.", "Magnetism: antiferromagnetic, with no net moment. Spins are opposed in all of the Co–Co pairs at 3.90 Å and in all at 4.22 Å. The spins form alternating (112) layers, 2.4 Å apart. The pairs that F bridges at over 140° are Co–F–Co at 3.90 Å (146°) and 4.22 Å (172°), all opposed. The moments within atomic spheres, whose radii are about 0.4 of each atom's shortest bond and so grow with it, are Co ±2.49, F2 ±0.04, F3 ±0.05 μB.", "This is the lowest state found from nine collinear starts. On the structure relaxed from parallel spins, rougher runs with fewer k-points give the states these energies in meV per Co, by the share of Co–Co pairs that are opposed: this order (all at 3.92 Å, all at 4.20 Å and half at 6.00 Å), −42; half at 3.92 Å, all at 4.20 Å and half at 6.00 Å, −38; none at 3.92 Å, all at 4.20 Å and half at 6.00 Å, −33; all at 3.92 Å, none at 4.20 Å and none at 6.00 Å, −11.5; parallel, 0. With each relaxed and with the full k-points, this state lies 57 meV per Co below parallel spins. The list leaves out further states, from −11.4 up.", "This order strains the crystal by up to 0.2% and shifts atoms by up to 0.02 Å, which is averaged out in the structure above.", "Band gap (PBE+D3): 0.74 eV, direct. That is in the zone of the magnetic cell, which is twice as large as the crystal's primitive cell and folds its bands."]}, "run_times": {"this_calculation": ["PBE+D3 single point, 14 runs: from 9 s (12 atoms, 72 k-points, light settings) to 38 s (24 atoms, 36 k-points, spin-polarised, light settings) on 4 vCPUs, summing to 5.3 min.", "PBE+D3 single point, 2 runs (24 atoms, spin-polarised): 10 s (50 k-points, light settings) and 31 s (120 k-points) on 16 vCPUs (AMD EPYC).", "PBE+D3 relaxation, 2 runs (spin-polarised): 12 s (12 atoms, 135 k-points, 6 steps) and 41 s (24 atoms, 48 k-points, 10 steps) on 16 vCPUs (AMD EPYC).", "PBE+D3 single point with band energies, 2 runs (24 atoms, 120 k-points, spin-polarised): 49 s (bands at 47 k-points) and 53 s (bands at 137 k-points) on 16 vCPUs (AMD EPYC).", "s-dftd3, D3 dispersion energies at several volumes (12 atoms): 1 s on 4 vCPUs (AMD EPYC).", "Together these used 74 vCPU-minutes."]}}